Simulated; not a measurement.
{"fragment": "Rh(acac)(CO)2", "formula": "RhC7H7O4", "covered_by": "O*, 8 in the cell, or 5.1 a nm²", "abbreviations": {"acac": "acetylacetonate, C5H7O2"}, "face": "Rh(111)", "about": "Part of a network of reactions for the thermal atomic layer deposition of Rh on itself. The slab was cut from the crystal at rev-vdW-DF2's lattice (a = 3.811 Å), and is 6.6 Å thick, with its lowest 50% of atoms held. In rev-vdW-DF2's tests of this slab with Cl, CO and an adatom, a finer k-mesh than the energies' moved an energy of adsorption by up to 0.01 eV (0.6%), a wider cell (where the site was the same) by 0.04 eV (2.1%), and more held layers by 0.06 eV (3.0%), where the percentages are of those energies' mean size. The clean slab has no moment in rev-vdW-DF2, but r²SCAN+rVV10 has a magnetic state that is 3 meV an atom lower, which isn't used.", "method": "Plane-wave PAW DFT in our DFT code. rev-vdW-DF2 made the structures and vibrations, from starts that learned potentials proposed, and r²SCAN+rVV10, optB88-vdW and RPBE are single points on those structures. optB88-vdW is close kin to rev-vdW-DF2, so their agreement shows little. RPBE has no dispersion, so it binds large fragments too weakly, to the slab and to each other. A star marks what is adsorbed. Energies are electronic, with no zero-point energy unless they say so. PET-MAD ran with D3 dispersion. The slab is Rh100, with its lowest 50 atoms held, in a cell of 1.57 nm² by 25 Å, with a dipole correction. Its k-mesh is 2×2 shifted for structures and 3×3 for energies, which are extrapolated from a Gaussian smearing of 0.2 eV. Each energy had a search for lower electronic states. rev-vdW-DF2's also tested for a magnet, and the other methods have spin only where it found one. In a bond or a structure the slab's atoms are marked (s) and the layer's (l), and z is from the slab's highest atom under the layer alone. Atoms count as bonded within 1.22 times the sum of their covalent radii plus 0.1 Å, and hollows of different stacking aren't told apart. Wavenumbers are with the slab held still, so by the reduced mass the stretch of a bond to one of its atoms is too low, by up to about half where that atom is much the lighter. The layer is held still too, so the stretch of a heavy atom's bond to one of its light atoms can be several times too low. The layer's copies are spectators, and whatever the equation names is added to them. Every structure has that same count, which stay whole on the slab but are arranged anew, and its energy is taken against the layer alone, as its own search arranged it, which needn't be the lowest way. What is added can squeeze the spectators into the rest of a small cell, which can cost more than on a wide face at this coverage. Only a metal atom that is added, bare or in a complex, may bond to spectators, and not if one of its ligands is their like. Any other bond to one counts as another species, and so as another step. Whether such a layer would form, or last at a process's temperature, isn't tested here.", "the_layer_alone_in_rev-vdW-DF2": {"copies_by_their_bonds": {"O to 3 Rh": 8}}, "known_errors": ["Against 9 binding energies of H, O and small molecules on Ru, Rh and Ir, derived from measurements, the mean absolute error was 0.33 eV (29% of the mean size) in rev-vdW-DF2, 0.49 (43%) in r²SCAN+rVV10, 0.33 (29%) in optB88-vdW and 0.29 (25%) in RPBE. In rev-vdW-DF2, all of them were too strong. RPBE's error is mostly that of NH₃ and two alkanes, which it binds too weakly or not at all. In rev-vdW-DF2, 7 differences between them of over 0.2 eV (0.61 on average) were 25% off, and 100% had the right sign. So rev-vdW-DF2 missed our pass mark (0.2 eV and 25%, with differences under 50% off and 85% right in sign). Trends between faces are barely tested. No measured case had a halogen, a precursor or a large ligand, or was on Mo or a compound.", "In all 26 whole reactions that were checked against tabulated enthalpies (of metal halides, carbonyls and RuO₄), all four methods put the way from the gaseous precursor to the film too far uphill, by a mean 1.6 to 1.9 eV a molecule (47% to 57% of the mean size). Their spread doesn't show this error, and how it's shared among the steps is unknown.", "That check is of clean faces. Among spectators only two values were checked, water's binding among O on Ru and CO's barrier to burning among O on Rh (with 0.44 of a layer, against the measured 0.5), and the mean absolute error was 0.18 eV (20% of the mean size) in rev-vdW-DF2, 0.33 (37%) in r²SCAN+rVV10, 0.18 (21%) in optB88-vdW and 0.27 (30%) in RPBE. These are too few for a pass.", "A lower arrangement may exist. A fragment that is no step's reactant has seldom had such a start.", "Of 161 random states and tops on covered faces, a search twice as long from another seed found one lower by over 0.1 eV for 29 (18%), by 1.12 eV at most, and only a higher one for 25. It found one for 1 of the 2 that had none.", "In 14 random cases with no spin in the narrower cells, VASP's r²SCAN+rVV10 gave the saddles' heights over their two ends within 0.008 eV of this program's on average (1.0% of their mean size), and 0.04 eV at worst."], "search": "The learned potential PET-MAD relaxed 56 starts, and then 64 changes to the lowest. The starts brought the free molecule down onto the layer or into a hole in it, or took its poses from the clean face, so a lower form may lie behind a barrier. Another learned potential relaxed the lowest again. DFT relaxed 4 of the proposed structures.", "reaction": "Rh(acac)(CO)2(g) → Rh(acac)(CO)2*", "its_energy_eV": {"covered": {"rev-vdW-DF2": -2.55, "r²SCAN+rVV10": -3.21, "optB88-vdW": -2.63, "RPBE": 0.11, "range": "3.32 eV, 156% of their mean size (0.66 eV without RPBE)", "signs": "differ, but only by RPBE's"}, "clean": {"rev-vdW-DF2": -3.27, "r²SCAN+rVV10": -3.95, "optB88-vdW": -3.27, "RPBE": -0.67}}, "rise_from_the_clean_face_eV": {"rev-vdW-DF2": 0.72, "r²SCAN+rVV10": 0.74, "optB88-vdW": 0.64, "RPBE": 0.78, "range": "0.14 eV, 19% of their mean size (0.10 eV without RPBE)", "signs": "agree"}, "entrance": "PET-MAD pressed the molecule through the layer onto the slab and lifted it off in several ways, and DFT relaxed only the highest point of the lowest one or two, with the height of its centre held and springs that keep its bonds from stretching far, which can raise it. A point whose layer then moved by over 0.8 Å is passed over, so the easiest way in may be lower. It lay 3.4 Å from the slab, and at -0.74 eV against the free molecule in rev-vdW-DF2. So no clear barrier over the gas was seen, but the potential may hide one further in.", "in_rev-vdW-DF2": {"bonded": "Rh to 3 Rh; C to 1 Rh (×3)", "bonded_on_the_clean_face": "Rh to 3 Rh; C to 1 Rh (×4); O to 1 Rh", "bonds_to_the_slab_Å": {"Rh1–Rh(s)": [2.54, 2.71, 2.79], "C8–Rh(s)": [2.27], "C16–Rh(s)": [1.96], "C18–Rh(s)": [1.96]}, "own_bonds_Å": {"C2–C6": 1.5, "Rh1–O7": 2.09, "C6–O7": 1.27, "C6–C8": 1.46, "C8–C10": 1.47, "C10–C11": 1.5, "Rh1–O15": 2.11, "C10–O15": 1.27, "Rh1–C16": 2.03, "C16–O17": 1.18, "Rh1–C18": 2.04, "C18–O19": 1.17}, "bader_charge_e": -0.03, "bader_charges_e": {"Rh1": 0.65, "C2": 0.01, "C6": 0.8, "O7": -1.07, "C8": -0.13, "C10": 0.79, "C11": 0.0, "O15": -1.07, "C16": 0.85, "O17": -1.06, "C18": 0.86, "O19": -1.06}, "work_function_eV": {"the_layer_alone": 6.08, "with_it": 5.42}, "wavenumbers_cm-1": "50 63 65 85 87 109 120 147 151 156 174 181 209 217 227 241 253 279 369 385 388 406 435 442 459 487 508 571 609 660 836 895 933 970 984 993 1005 1152 1196 1332 1339 1341 1394 1399 1418 1422 1459 1493 1831 1847 2926 2942 3000 3015 3032 3049 3063", "to_the_nearest_spectators_Å": ["H9–O(l) 2.45", "H4–O(l) 2.62", "H14–O(l) 2.94"], "structure_Å": "Rh1 0.00 0.00 2.12; C2 -4.00 -1.23 3.38; H3 -3.99 -1.10 4.48; H4 -4.97 -0.92 3.00; H5 -3.82 -2.29 3.18; C6 -2.88 -0.40 2.83; O7 -1.71 -0.88 2.94; C8 -3.16 0.94 2.33; H9 -4.19 1.26 2.53; C10 -2.18 1.97 2.69; C11 -2.68 3.29 3.19; H12 -2.80 3.20 4.29; H13 -3.66 3.55 2.76; H14 -1.95 4.08 3.00; O15 -0.93 1.77 2.80; C16 0.80 -1.86 2.03; O17 1.14 -2.56 2.91; C18 1.82 0.93 2.08; O19 2.43 1.34 3.00; Rh(s) 0.55 -1.72 0.10; Rh(s) -0.85 0.67 -0.17; Rh(s) 1.81 0.74 0.14; Rh(s) -3.44 0.61 0.10; O(l) -6.09 2.15 1.27; O(l) -6.17 -2.48 1.27; O(l) 0.37 4.50 1.25"}, "run_times": ["a search for a fragment's layers with the learned potential PET-MAD (133 atoms): 1,316 s on 16 vCPUs (AMD EPYC).", "anneals by molecular dynamics, and relaxations with a learned potential, and not DFT (108 atoms): 112 s on one shared H100.", "relaxations with a learned potential, and not DFT, 2 runs (108 to 127 atoms): 1 to 2 s each on one shared H100.", "rev-vdW-DF2 relaxation of a slab in our DFT code, 8 runs (108 to 127 atoms): 73 to 754 s each on 16 vCPUs (AMD EPYC).", "rev-vdW-DF2 single point on a slab in our DFT code, with a search for lower electronic states, 4 runs (108 to 127 atoms): 47 to 1,023 s each on 16 vCPUs (AMD EPYC).", "a search for a fragment's poses with the learned potential PET-MAD (119 atoms): 940 s on 16 vCPUs (AMD EPYC).", "a search for a fragment's poses among spectators with the learned potential PET-MAD, 2 runs (127 atoms): 1,115 to 1,226 s each on 16 vCPUs (AMD EPYC).", "r²SCAN+rVV10 single point on a slab in our DFT code, with a search for lower electronic states, 3 runs (108 to 127 atoms): 278 to 403 s each on 16 vCPUs (AMD EPYC).", "optB88-vdW single point on a slab in our DFT code, with a search for lower electronic states, 3 runs (108 to 127 atoms): 90 to 136 s each on 16 vCPUs (AMD EPYC).", "RPBE single point on a slab in our DFT code, with a search for lower electronic states, 3 runs (108 to 127 atoms): 76 to 134 s each on 16 vCPUs (AMD EPYC).", "rev-vdW-DF2 force constants of an adsorbate by finite differences in our DFT code, 4 runs (127 atoms): 978 to 1,347 s each on 16 vCPUs (AMD EPYC).", "rev-vdW-DF2 relaxation with a molecule's height held in our DFT code, with the learned potential PET-MAD choosing the steps (127 atoms): 526 s on 16 vCPUs (AMD EPYC).", "a run of our DFT code that needed more memory (127 atoms): 859 s on 16 vCPUs (AMD EPYC).", "rev-vdW-DF2 single point on a slab in our DFT code, with a search for lower electronic states (127 atoms): 621 s on 32 vCPUs (AMD EPYC)."]}